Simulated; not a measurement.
{"series": "The Σ5 (110)/(7-10)[001] asymmetric tilt boundary in fcc crystals", "what_changes": "the crystal", "about": "These values are gathered from the members' own records, and the series may have further members that aren't given here. A pair of members is compared in the methods that have both. The methods disagree on it if two put it in opposite orders, each by more than any stated margin, and it's otherwise too close to tell if one is within that margin. Signs are counted likewise. A percentage is null where the mean size is within the margin. Agreement between methods doesn't show that they're right.", "quantities": [{"quantity": "the boundary's energy, in J/m²", "methods_and_checks": ["DFT at 0 K in the DFT code, on the lowest form that a search with potentials found, but for any that was set aside. r²SCAN relaxed it, and PBEsol and RPBE are single points, scaled to their own bulk volumes. The parted faces keep the boundary's repeat, with no larger reconstruction, and may keep part of the boundary. This sort missed its lab check, of clean boundaries in metals. The median of three of our higher-energy boundaries stood for a polycrystal. The energies were measured hot, and ours are at 0 K. Works of separation are unchecked."], "members": [{"member": "Al", "r²SCAN": 0.696, "PBEsol": 0.599, "RPBE": 0.526}, {"member": "Cu", "r²SCAN": 1.044, "PBEsol": 1.091, "RPBE": 0.846}, {"member": "Ir", "r²SCAN": 1.825, "PBEsol": 2.002, "RPBE": 1.673}, {"member": "Rh", "r²SCAN": 1.605, "PBEsol": 1.781, "RPBE": 1.444}], "agreement": {"margin": 0.02, "all methods": {"on_each_member's_sign": {"agree": 4, "disagree": 0}, "on_each_pair's_order": {"agree": 6, "disagree": 0}}, "PBEsol against r²SCAN": {"on_each_member's_sign": {"agree": 4, "disagree": 0}, "on_each_pair's_order": {"agree": 6, "disagree": 0}, "mean_difference": 0.0757, "mean_absolute_difference_as_percent_of_the_mean_size": 9.6, "mean_absolute_difference_in_changes_between_members_as_percent_of_their_mean_size": 24.1}, "RPBE against r²SCAN": {"on_each_member's_sign": {"agree": 4, "disagree": 0}, "on_each_pair's_order": {"agree": 6, "disagree": 0}, "mean_difference": -0.17, "mean_absolute_difference_as_percent_of_the_mean_size": 13.2, "mean_absolute_difference_in_changes_between_members_as_percent_of_their_mean_size": 3.7}}}, {"quantity": "the work of separation, in J/m²", "methods_and_checks": ["DFT at 0 K in the DFT code, on the lowest form that a search with potentials found, but for any that was set aside. r²SCAN relaxed it, and PBEsol and RPBE are single points, scaled to their own bulk volumes. The parted faces keep the boundary's repeat, with no larger reconstruction, and may keep part of the boundary. This sort missed its lab check, of clean boundaries in metals. The median of three of our higher-energy boundaries stood for a polycrystal. The energies were measured hot, and ours are at 0 K. Works of separation are unchecked."], "members": [{"member": "Al", "r²SCAN": 1.6, "PBEsol": 1.76, "RPBE": 1.33}, {"member": "Cu", "r²SCAN": 2.83, "PBEsol": 2.98, "RPBE": 1.97}, {"member": "Ir", "r²SCAN": 4.81, "PBEsol": 5.04, "RPBE": 3.9}, {"member": "Rh", "r²SCAN": 3.96, "PBEsol": 4.26, "RPBE": 3.09}], "agreement": {"margin": 0.04, "all methods": {"on_each_member's_sign": {"agree": 4, "disagree": 0}, "on_each_pair's_order": {"agree": 6, "disagree": 0}}, "PBEsol against r²SCAN": {"on_each_member's_sign": {"agree": 4, "disagree": 0}, "on_each_pair's_order": {"agree": 6, "disagree": 0}, "mean_difference": 0.21, "mean_absolute_difference_as_percent_of_the_mean_size": 6.4, "mean_absolute_difference_in_changes_between_members_as_percent_of_their_mean_size": 4.8}, "RPBE against r²SCAN": {"on_each_member's_sign": {"agree": 4, "disagree": 0}, "on_each_pair's_order": {"agree": 6, "disagree": 0}, "mean_difference": -0.728, "mean_absolute_difference_as_percent_of_the_mean_size": 22.0, "mean_absolute_difference_in_changes_between_members_as_percent_of_their_mean_size": 17.9}}}, {"quantity": "the excess volume, in Å³/Å²", "methods_and_checks": ["DFT at 0 K in the DFT code, on the lowest form that a search with potentials found, but for any that was set aside. r²SCAN relaxed it, and PBEsol and RPBE are single points, scaled to their own bulk volumes. The parted faces keep the boundary's repeat, with no larger reconstruction, and may keep part of the boundary. This sort missed its lab check, of clean boundaries in metals. The median of three of our higher-energy boundaries stood for a polycrystal. The energies were measured hot, and ours are at 0 K. Works of separation are unchecked."], "members": [{"member": "Al", "r²SCAN": 0.48}, {"member": "Cu", "r²SCAN": 0.3}, {"member": "Ir", "r²SCAN": 0.43}, {"member": "Rh", "r²SCAN": 0.37}]}]}